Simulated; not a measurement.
{"formula": "Cu4Au4Al3", "space_group": "I4/mmm", "property": "electric field gradients and quadrupole couplings", "method": {"name": "r²SCAN", "program": "dft", "known_error": "These runs use's own PAW data, which differ from the ground state's."}, "notes": ["The gradients are for atoms at rest. Vzz is the tensor's principal value of largest size. A coupling is the size of eQVzz/h, for the isotope's tabulated quadrupole moment Q (Stone, IAEA, INDC(NDS)-0833, 2021). A site's number counts its element's sites in the structure's order.", "Spin–orbit coupling is left out, which can move the gradients at and beside Au. In our tests it moved some heavy elements' by next to nothing, and Bi's in Bi₂Se₃ by over half."], "structure": {"cell": {"a": 3.217, "c": 30.595}, "sites": [["Cu", "4e", 0, 0, 0.0942], ["Cu", "4e", 0, 0, 0.2688], ["Au", "4e", 0, 0, 0.1817], ["Au", "4e", 0, 0, 0.4525], ["Al", "2a", 0, 0, 0], ["Al", "4e", 0, 0, 0.3636]], "relaxed_in": "r²SCAN", "starting_structure": "a calculated one from the Alexandria database"}, "values": {"sites": {"Cu1": {"Vzz_1e21_V_per_m2": -2.88, "asymmetry": 0.0, "isotope": "63Cu", "quadrupole_coupling_size_MHz": 15.3, "highest_NQR_line_MHz": 7.65}, "Cu2": {"Vzz_1e21_V_per_m2": -0.94, "asymmetry": 0.0, "isotope": "63Cu", "quadrupole_coupling_size_MHz": 4.98, "highest_NQR_line_MHz": 2.49}, "Au1": {"Vzz_1e21_V_per_m2": -24.3, "asymmetry": 0.0, "Vzz_axis": "along c (towards a neighbouring Cu)", "isotope": "197Au", "quadrupole_coupling_size_MHz": 321, "highest_NQR_line_MHz": 161}, "Au2": {"Vzz_1e21_V_per_m2": -13.6, "asymmetry": 0.0, "Vzz_axis": "along c (along its bonds to Al and Au)", "isotope": "197Au", "quadrupole_coupling_size_MHz": 180, "highest_NQR_line_MHz": 89.8}, "Al1": {"Vzz_1e21_V_per_m2": -0.45, "asymmetry": 0.0, "isotope": "27Al", "quadrupole_coupling_size_MHz": 1.58, "highest_NQR_line_MHz": 0.474}, "Al2": {"Vzz_1e21_V_per_m2": -0.58, "asymmetry": 0.0, "isotope": "27Al", "quadrupole_coupling_size_MHz": 2.05, "highest_NQR_line_MHz": 0.616}}}, "ground_state": {"method": "r²SCAN", "program": "dft", "energy_above_hull_meV_per_atom": 31, "magnetic_order": "none"}, "notes_on_the_results": {"notes": ["By Löwdin's projections in the DFT code, Au1's d orbitals hold 9.64 electrons, and dxy + dx²−y² − (dxz + dyz)/2 − dz² is 0.00, with z along the axis of Vzz; Au2's d orbitals hold 9.63 electrons, and dxy + dx²−y² − (dxz + dyz)/2 − dz² is +0.03, with z along the axis of Vzz. These counts move charge from anions to cations, so they compare only between sites with like neighbours, and to about 0.03 electron. A positive imbalance makes Vzz more positive, but uneven p orbitals, which aren't counted, often outweigh it.", "The gradient at Au1 and Au2 is less sure than the known error says. Those of linear gold(I) were 11 to 38% too small, and those of square-planar gold(III) up to 1.9 mm/s off, most of all where the measured one is near zero.", "At Cu1, Cu2, Al1 and Al2, a coarser mesh of k-points may change the gradient by up to a quarter, or by 0.04 × 10²¹ V/m² where it is small.", "The remaining notes are on the crystal's structure and ground state.", "The crystal's relaxation began in space group Immm with 11 atoms in the primitive cell, and ended within 0.03 Å of the higher symmetry of space group I4/mmm."]}, "run_times": {"this_property": ["r²SCAN single point with electric field gradients (11 atoms, 1,323 k-points): 36 s on 4 vCPUs (Intel Xeon).", "r²SCAN single point with electric field gradients on a coarser k-mesh as a check (11 atoms, 576 k-points): 50 s on 4 vCPUs (Intel Xeon).", "r²SCAN single point (11 atoms, 576 k-points): 46 s on 4 vCPUs (AMD EPYC).", "Together these used 8.8 vCPU-minutes."]}}